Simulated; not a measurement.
{"formula": "V3Cr3Si2", "space_group": "Pmm2", "property": "Bader charges", "method": {"name": "r²SCAN, with Bader's analysis of the density", "program": "our DFT code", "known_error": "In our tests on over 100 crystals, our DFT code's and VASP's mean charges of an element differed by 0.01 e in the median, and by about 0.3 e at most, in perchlorates, where our DFT code's match a calculation with all the electrons."}, "notes": ["Sites are numbered by element in the order of the structure's list, and are given only where an element's atoms differ by 0.05 e or more.", "A Bader charge is not an oxidation state: in a salt it's usually smaller, and in an alloy it also counts how the atoms share the space.", "Our own script averages the atoms' charges, and gives any maximum of the density on a bond between two like atoms of a non-metal or metalloid to those atoms.", "Electrons between the atoms, as in an electride, count as an atom's unless the density has a maximum there.", "The remaining notes are on the crystal's structure and ground state.", "r²SCAN puts the magnetic metals Cr, Fe and Co too low in energy beside many of their compounds, so one that has been made can seem unstable, most of all where that element is among its competing phases."], "caution": "The crystal's structure or ground state is in some doubt; see the notes after the results.", "values": {"mean_charges_e": {"V": 0.66, "Cr": 0.14, "Si": -1.2}, "charges_of_unlike_sites_e": {"V1": 0.71, "V2": 0.63, "Cr1": 0.08, "Cr2": 0.17}, "mean_basin_volumes_Å3": {"V": 10.1, "Cr": 11.4, "Si": 15.7}}, "structure": {"cell": {"a": 4.565, "b": 4.591, "c": 4.58}, "sites": [["V", "1a", 0, 0, 0], ["V", "2f", 0.2502, 0.5, 0.2528], ["Cr", "1a", 0, 0, 0.5019], ["Cr", "2h", 0.5, 0.2493, 0.7526], ["Si", "1b", 0, 0.5, 0.7519], ["Si", "1c", 0.5, 0, 0.2539]], "relaxed_in": "r²SCAN", "starting_structure": "a calculated one from the Open Quantum Materials Database"}, "ground_state": {"method": "r²SCAN", "program": "our DFT code", "energy_above_hull_meV_per_atom": 10, "magnetic_order": "antiferromagnetic"}, "notes_on_the_results": {"notes": ["The remaining notes are on the crystal's structure and ground state.", "Another structure of this formula, one from the Materials Project in space group R32, lies 5 meV per atom below the crystal.", "DFT often gives a metal weak moments that the real one lacks, so this one's may not be real."]}, "run_times": {"this_property": ["Our DFT code, r²SCAN single point with Bader charges (16 atoms, 448 k-points, spin-polarised): 55 s on 16 vCPUs (AMD EPYC)."]}}